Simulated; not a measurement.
{"material": "amorphous Y₀.₇P₀.₃O₁.₁N₀.₄₇ on Si", "family": "amorphous insulators on silicon, germanium and other cubic channels", "design": {"channel": "Si", "host": "Y", "guest": "P", "share": 0.3, "nitrogen": 0.3}, "what": "one cell of amorphous Y₀.₇P₀.₃O₁.₁N₀.₄₇", "formula": "Y28N18O45P12", "method": "Quenched from the melt with the learned potential PET-MAD, which also gave the vibrations, and relaxed with its cell in r²SCAN (our DFT code). The gap with vibrations is from one snapshot, so its difference from the gap at rest is noisy. A gap is at Γ. It passes over one filled level for every 20 anions, and up to as many empty ones that are spread over fewer than ten atoms. The optical permittivity is from r²SCAN in VASP.", "check_against_measurements": {"summary": "This method failed its check, against internal photoemission from one group on 12 channels and photoemission from seven groups on silicon. Between channels, a change in the insulator's conduction edge over the channel's valence edge was 0.68 eV off (root mean square), where 0.5 was allowed and predicting no change gives 0.70. A change of insulator was 0.69 eV off for electrons, against 0.64, and 0.87 for holes, against 0.92. Without silica, both were about twice as far off as predicting no change. Against internal photoemission, the conduction edges of insulators other than silica lay 0.5 eV too low on silicon, on average, and 0.5 eV too high on germanium. Barriers for holes were 0.7 eV too high on average, and Al₂O₃'s and HfO₂'s on silicon 0.9 to 2.3 eV too high. Nine of the alloy channels weren't compared, SiGe among them. The channel's gap, which the barrier for electrons subtracts, is unchecked, as are the density, the permittivity and the bonds.", "properties": {}}, "caveats": ["By our own rule, a cell is partly crystallised if its cations' strongest Bragg peak is over half a perfect crystal's. Glassy ones have 0.15 to 0.4 of it, and some lie between.", "The hybrid's gaps of these glasses can miss those of real films by about 2 eV either way. Silica's is 9.9 eV against a measured 8.9 (Afanas'ev and Stesmans, 2000)."], "quench_ps": 13.8, "partly_crystallised": false, "density_g_cm3": 4.339, "optical_permittivity_zz": 3.737, "gap_ev": {"r2scan": 3.585, "hse06": 4.477, "dielectric_dependent_pbe0": 5.358, "dielectric_dependent_pbe0_with_vibrations": 5.468}, "cations": {"P": {"anions_around": 3.917, "median_bond_angstrom": 1.575}, "Y": {"anions_around": 6.464, "median_bond_angstrom": 2.349}}, "largest_force_left_ev_angstrom": 0.043, "structure_from_learned_potential": {"lattice_angstrom": [[11.388, 0.0, 0.0], [0.0, 11.388, 0.0], [0.0, 0.0, 11.388]], "sites_fractional": [["P", 0.1713, 0.9141, 0.6168], ["P", 0.9452, 0.1837, 0.3862], ["N", 0.4655, 0.2523, 0.8676], ["Y", 0.0995, 0.4277, 0.7084], ["O", 0.7583, 0.4163, 0.5747], ["O", 0.5827, 0.037, 0.3257], ["O", 0.9962, 0.7152, 0.1486], ["Y", 0.5783, 0.571, 0.897], ["O", 0.344, 0.7072, 0.4625], ["N", 0.2073, 0.6032, 0.692], ["P", 0.4153, 0.1246, 0.8889], ["O", 0.982, 0.5579, 0.6053], ["Y", 0.8667, 0.4423, 0.9361], ["O", 0.701, 0.2233, 0.6655], ["Y", 0.1531, 0.6888, 0.8673], ["Y", 0.4811, 0.0673, 0.1624], ["Y", 0.6534, 0.9568, 0.6749], ["Y", 0.9026, 0.9244, 0.921], ["O", 0.1051, 0.8768, 0.252], ["N", 0.3322, 0.2161, 0.6078], ["P", 0.739, 0.3563, 0.6945], ["O", 0.6469, 0.6233, 0.6032], ["Y", 0.1719, 0.1013, 0.7952], ["O", 0.4442, 0.5275, 0.3841], ["N", 0.3723, 0.0483, 0.7699], ["Y", 0.9283, 0.903, 0.4829], ["O", 0.2635, 0.8124, 0.9925], ["O", 0.9822, 0.7803, 0.8292], ["N", 0.8788, 0.8329, 0.3055], ["N", 0.4464, 0.2679, 0.1391], ["O", 0.9134, 0.4783, 0.1215], ["P", 0.6424, 0.8023, 0.056], ["O", 0.5386, 0.3099, 0.4826], ["Y", 0.6616, 0.1943, 0.8954], ["O", 0.9424, 0.2384, 0.5104], ["Y", 0.4189, 0.8585, 0.8747], ["Y", 0.8454, 0.625, 0.2503], ["Y", 0.9057, 0.1477, 0.6846], ["O", 0.6062, 0.9117, 0.1322], ["O", 0.7685, 0.5907, 0.8838], ["N", 0.4005, 0.6355, 0.8142], ["Y", 0.3258, 0.3592, 0.4621], ["Y", 0.4642, 0.7041, 0.6192], ["N", 0.2666, 0.6135, 0.271], ["O", 0.2193, 0.5571, 0.0203], ["O", 0.7951, 0.0286, 0.5554], ["Y", 0.107, 0.5419, 0.1782], ["O", 0.0168, 0.5805, 0.3521], ["O", 0.0643, 0.004, 0.652], ["O", 0.7362, 0.8412, 0.9686], ["O", 0.2916, 0.138, 0.959], ["O", 0.6992, 0.7214, 0.1532], ["Y", 0.9529, 0.437, 0.4645], ["O", 0.9621, 0.9264, 0.1059], ["Y", 0.812, 0.3287, 0.1988], ["Y", 0.6303, 0.4687, 0.4212], ["O", 0.2874, 0.4241, 0.8073], ["O", 0.5451, 0.826, 0.7431], ["O", 0.8647, 0.3404, 0.7491], ["Y", 0.208, 0.0024, 0.3634], ["O", 0.2268, 0.2217, 0.3443], ["N", 0.6124, 0.8306, 0.5127], ["P", 0.52, 0.3836, 0.1444], ["N", 0.0075, 0.2788, 0.2989], ["O", 0.1565, 0.4297, 0.5084], ["O", 0.5082, 0.0658, 0.5907], ["N", 0.5311, 0.743, 0.9986], ["O", 0.0138, 0.5313, 0.8493], ["P", 0.9796, 0.8391, 0.209], ["Y", 0.6348, 0.8448, 0.3109], ["Y", 0.884, 0.6484, 0.7425], ["Y", 0.1715, 0.9704, 0.0755], ["O", 0.0087, 0.0654, 0.3927], ["N", 0.4069, 0.4964, 0.6258], ["O", 0.0645, 0.2416, 0.7531], ["O", 0.1254, 0.1301, 0.1778], ["N", 0.5081, 0.0423, 0.9549], ["N", 0.475, 0.4823, 0.0541], ["O", 0.214, 0.8598, 0.734], ["O", 0.8091, 0.4547, 0.3459], ["N", 0.6278, 0.4017, 0.226], ["Y", 0.1495, 0.6368, 0.494], ["P", 0.327, 0.5414, 0.735], ["P", 0.6989, 0.7243, 0.5279], ["Y", 0.6455, 0.1487, 0.4582], ["N", 0.6491, 0.3997, 0.7894], ["O", 0.8177, 0.7643, 0.5857], ["O", 0.7754, 0.2813, 0.015], ["O", 0.8161, 0.1773, 0.3425], ["N", 0.283, 0.9916, 0.5617], ["O", 0.0683, 0.0204, 0.9214], ["P", 0.1374, 0.2452, 0.2434], ["P", 0.3789, 0.6429, 0.346], ["N", 0.1178, 0.8396, 0.5119], ["O", 0.7186, 0.6666, 0.404], ["P", 0.3735, 0.0856, 0.6278], ["Y", 0.4826, 0.3281, 0.6865], ["Y", 0.3658, 0.6645, 0.0918], ["Y", 0.3187, 0.3616, 0.9975], ["O", 0.3198, 0.9886, 0.2132], ["O", 0.1755, 0.3473, 0.1625], ["O", 0.4674, 0.721, 0.2762], ["O", 0.7877, 0.0514, 0.8142]]}, "structure_after_r2scan": {"lattice_angstrom": [[11.218, 0.145, 0.109], [0.145, 11.35, -0.047], [0.109, -0.047, 11.525]], "sites_fractional": [["P", 0.1748, 0.9144, 0.62], ["P", 0.9469, 0.1835, 0.3887], ["N", 0.4625, 0.2532, 0.8655], ["Y", 0.1069, 0.4253, 0.703], ["O", 0.7539, 0.4195, 0.5773], ["O", 0.577, 0.0389, 0.3238], ["O", 0.9918, 0.7146, 0.1521], ["Y", 0.5775, 0.575, 0.8891], ["O", 0.3447, 0.7056, 0.4585], ["N", 0.2065, 0.6035, 0.6868], ["P", 0.4157, 0.1252, 0.8879], ["O", 0.983, 0.5558, 0.6055], ["Y", 0.8754, 0.4407, 0.9378], ["O", 0.7009, 0.2259, 0.6665], ["Y", 0.1563, 0.6867, 0.8663], ["Y", 0.4781, 0.0679, 0.1598], ["Y", 0.6563, 0.9574, 0.6803], ["Y", 0.9008, 0.9262, 0.9225], ["O", 0.0956, 0.8763, 0.2574], ["N", 0.3284, 0.2158, 0.6055], ["P", 0.7353, 0.3594, 0.6953], ["O", 0.6401, 0.6301, 0.6027], ["Y", 0.1694, 0.102, 0.8058], ["O", 0.4368, 0.5181, 0.3781], ["N", 0.3712, 0.0504, 0.7706], ["Y", 0.9273, 0.9003, 0.4801], ["O", 0.2596, 0.8101, 0.9944], ["O", 0.9823, 0.7806, 0.8292], ["N", 0.8665, 0.8347, 0.3065], ["N", 0.4533, 0.2711, 0.1361], ["O", 0.9166, 0.4748, 0.1233], ["P", 0.6429, 0.8013, 0.0554], ["O", 0.5381, 0.3062, 0.4794], ["Y", 0.6617, 0.2018, 0.8948], ["O", 0.9391, 0.239, 0.5117], ["Y", 0.4163, 0.8598, 0.8765], ["Y", 0.8405, 0.6206, 0.2511], ["Y", 0.9061, 0.1493, 0.684], ["O", 0.6079, 0.9126, 0.132], ["O", 0.7708, 0.5862, 0.883], ["N", 0.3931, 0.6427, 0.813], ["Y", 0.3296, 0.3471, 0.4528], ["Y", 0.4559, 0.717, 0.6184], ["N", 0.2649, 0.6182, 0.2682], ["O", 0.2213, 0.5533, 0.021], ["O", 0.7977, 0.0287, 0.5569], ["Y", 0.1077, 0.5422, 0.1802], ["O", 0.0132, 0.5812, 0.3542], ["O", 0.0688, 0.0077, 0.6588], ["O", 0.7372, 0.8371, 0.9663], ["O", 0.2918, 0.1409, 0.9613], ["O", 0.6997, 0.7189, 0.1498], ["Y", 0.9519, 0.4374, 0.4647], ["O", 0.9547, 0.9256, 0.109], ["Y", 0.8141, 0.326, 0.1985], ["Y", 0.6265, 0.4684, 0.4247], ["O", 0.2953, 0.4272, 0.7996], ["O", 0.5469, 0.8265, 0.745], ["O", 0.8617, 0.3439, 0.7491], ["Y", 0.2124, 0.9909, 0.3684], ["O", 0.2325, 0.2102, 0.3386], ["N", 0.6117, 0.839, 0.5119], ["P", 0.5252, 0.3875, 0.1402], ["N", 0.0109, 0.279, 0.3052], ["O", 0.1607, 0.4269, 0.503], ["O", 0.5117, 0.0681, 0.5948], ["N", 0.5294, 0.746, 0.9994], ["O", 0.0191, 0.5302, 0.8463], ["P", 0.9706, 0.8391, 0.2113], ["Y", 0.6341, 0.8452, 0.3095], ["Y", 0.8857, 0.6481, 0.7443], ["Y", 0.1654, 0.9655, 0.0826], ["O", 0.0134, 0.0643, 0.3962], ["N", 0.4174, 0.5043, 0.6234], ["O", 0.0625, 0.2441, 0.7602], ["O", 0.1226, 0.1346, 0.1698], ["N", 0.5099, 0.0422, 0.9523], ["N", 0.4799, 0.483, 0.0473], ["O", 0.2196, 0.8575, 0.7333], ["O", 0.8078, 0.4506, 0.3473], ["N", 0.6294, 0.4106, 0.2238], ["Y", 0.1492, 0.6341, 0.4933], ["P", 0.3304, 0.5466, 0.7294], ["P", 0.696, 0.7279, 0.5282], ["Y", 0.6456, 0.1421, 0.4586], ["N", 0.6405, 0.4017, 0.7889], ["O", 0.8157, 0.7643, 0.5872], ["O", 0.7773, 0.2842, 0.0144], ["O", 0.8183, 0.1748, 0.3431], ["N", 0.2905, 0.9865, 0.5632], ["O", 0.0678, 0.0169, 0.9289], ["P", 0.1403, 0.2429, 0.2433], ["P", 0.3787, 0.6392, 0.3428], ["N", 0.1204, 0.8409, 0.5163], ["O", 0.717, 0.6658, 0.4069], ["P", 0.3733, 0.0857, 0.6297], ["Y", 0.4769, 0.3296, 0.6857], ["Y", 0.3659, 0.6652, 0.0927], ["Y", 0.323, 0.3641, 0.9935], ["O", 0.3187, 0.9806, 0.2122], ["O", 0.1809, 0.3486, 0.1706], ["O", 0.4723, 0.713, 0.2758], ["O", 0.7891, 0.0526, 0.8131]]}, "run_times": ["r²SCAN and HSE06 on the channel's crystal in our DFT code (8 atoms): 26 s on 16 vCPUs (Intel Xeon).", "melt, quench and vibrations of the glass with PET-MAD, 6 runs (103 atoms): 1,286 to 2,387 s each on 4 vCPUs (AMD EPYC, Intel Xeon).", "r²SCAN relaxation of the glass in our DFT code, 6 runs (103 atoms): 112 to 342 s each on 16 vCPUs (AMD EPYC, Intel Xeon).", "levels of the glass in our DFT code, once with HSE06 and twice with dielectric-dependent PBE0, 6 runs (103 atoms): 266 to 451 s each on 16 vCPUs (AMD EPYC, Intel Xeon).", "melt and quench of the insulator on the channel with PET-MAD, 10 runs (220 atoms): 502 to 1,107 s each on 16 vCPUs (AMD EPYC, Intel Xeon).", "r²SCAN relaxation of the stack in our DFT code, 10 runs (220 atoms): 99 to 355 s each on 16 vCPUs (AMD EPYC, Intel Xeon)."]}